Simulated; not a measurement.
{"formula": "BaAgAmS3", "space_group": "C2/m", "property": "relaxed structure and formation energy", "method": {"name": "r²SCAN+rVV10", "program": "dft", "known_error": "On compounds of Pa to Cm in our tests, with or without rVV10, it missed over 50 measured formation enthalpies by 0.07 to 0.08 eV per atom and 147 volumes by 2.2% on average."}, "notes": ["DFT took every step of the relaxation. No distortion of lower symmetry was looked for, except any that an order of spins or orbitals brings, so the crystal may be unstable against one.", "The values with spin–orbit coupling rest on a further run, with no atom moved and the spins started along c. All the others leave it out. With Pa to Cm we haven't tested the coupling's effect on the formation energy against measurement, and it can differ much between functionals and between programs.", "The hull is built from a list of measured and predicted phases of these elements, in the same method. Most of those were relaxed by a learned potential and then loosely by DFT, which in a few left the potential's cell as it was.", "In our tests the cohesive energies of 22 transition metals missed by 0.4 eV per atom on average, and a compound carries its elements' errors in proportion.", "In our tests the cohesive energies of Th to Cm missed by up to 1 eV per atom.", "The density takes Am's mass number as 243.", "The states at the Fermi level are averaged over about 0.1 eV.", "A label such as S1 counts that element's sites, in the structure's order.", "Nearly all the compounds of Am from which the hull is built are copies of like elements' compounds, so a missing competing phase is likelier than usual.", "A partly filled 5f shell has several states in r²SCAN, and a calculation can end in one that is up to 0.1 eV per atom above the lowest, with another gap and another ranking of the magnetic orders. In our tests against measurement, r²SCAN bound trivalent americium too weakly, by about 0.8 eV for each Am atom, and tetravalent by 0.4. So it can make americium divalent where it really isn't.", "The moments on americium are the spins alone, without the orbital moment. In trivalent americium, the usual kind, the orbital moment cancels the spin, so americium may really have no moment.", "Americium has no stable isotope, so this crystal is radioactive.", "r²SCAN puts the filled 5f levels of americium too high and the empty ones too low, which can close a gap, and then makes its magnetic order unreliable.", "r²SCAN+rVV10 can give a metal moments that are too large, or that the real one lacks, and can choose the wrong order."], "caution": "Some of these results are doubtful; see the notes after them.", "values": {"formation_energy_eV_per_atom": -1.72, "energy_above_hull_meV_per_atom": 21, "cohesive_energy_eV_per_atom": 4.59, "band_gap_eV": 0.0, "states_at_fermi_level_per_eV_per_atom": 0.36, "unenhanced_sommerfeld_coefficient_mJ_per_K2_per_mol_of_atoms": 0.84, "density_g_per_cm3": 6.49, "volume_Å3_per_atom": 24.92, "magnetic_order": "ferromagnetic", "kind_of_order_is_decided_in_this_method": false, "net_moment_μB_per_formula_unit": 6.0, "formation_energy_with_spin_orbit_eV_per_atom": -1.743, "band_gap_with_spin_orbit_eV": 0.0, "states_at_fermi_level_with_spin_orbit_per_eV_per_atom": 0.44, "dimensions_of_bonding": 3, "is_polar": false, "nearest_neighbours_Å": {"Ag–S": 2.59, "Am–S": 2.77, "Ba–S": 3.08}, "neighbours": {"Ag": "5 S (4 at 2.59 to 2.72 and 1 at 3.19 Å) [distorted AgS₅ trigonal bipyramid]", "Ba": "7 S at 3.08 to 3.24 Å", "Am": "6 S at 2.77 to 2.81 Å [AmS₆ octahedron, angles 83 to 95°]", "S1": "2 Ag at 2.59 Å (180° apart) and 4 Ba at 3.08 Å", "S2": "4 Ag at 2.68 Å and 2 Am at 2.77 Å", "S3": "3 Am (1 at 2.79 and 2 at 2.81 Å), 1 Ag at 3.19 Å and 2 Ba at 3.21 Å", "S4": "1 Ag at 2.72 Å, 2 Am at 2.80 Å and 3 Ba (2 at 3.23 and 1 at 3.24 Å)"}, "shortest_distances_of_other_pairs_Å": {"Ag–Ag": 3.41, "Ag–Am": 3.67, "Ag–Ba": 3.88}, "lowest_mixture_of_other_formulas": [{"formula": "Ba2Ag5AmS6", "space_group": "C2/m", "share_of_atoms": 0.467, "formation_energy_eV_per_atom": -1.172, "structure_is_by_analogy": true}, {"formula": "Am3S4", "space_group": "I-43d", "share_of_atoms": 0.311, "formation_energy_eV_per_atom": -2.194, "structure_is_by_analogy": true}, {"formula": "BaS", "space_group": "Fm-3m", "share_of_atoms": 0.178, "formation_energy_eV_per_atom": -2.448, "structure_is_from": "the Materials Project"}, {"formula": "BaS3", "space_group": "P-42_1m", "share_of_atoms": 0.044, "formation_energy_eV_per_atom": -1.321, "structure_is_from": "the Materials Project"}], "energy_above_that_mixture_meV_per_atom": 4}, "structure": {"cell": {"a": 17.506, "b": 4.127, "c": 8.537, "beta": 104.11}, "sites": [["Ag", "4i", 0.0144, 0, 0.7051], ["Ba", "4i", 0.365, 0, 0.9328], ["Am", "4i", 0.3367, 0, 0.4183], ["S", "2a", 0, 0, 0], ["S", "2d", 0, 0.5, 0.5], ["S", "4i", 0.1731, 0, 0.3647], ["S", "4i", 0.1745, 0, 0.807]], "relaxed_in": "r²SCAN+rVV10", "before_relaxation": {"source": "a guess, made by putting other elements into another crystal's structure, with its cell estimated from like compounds, by learned potentials and a fit to DFT's volumes", "space_group": "C2/m", "cell": {"a": 17.354, "b": 4.226, "c": 8.769, "beta": 104.57}, "sites": [["Ag", "4i", 0.0034, 0, 0.703], ["Ba", "4i", 0.3633, 0, 0.9325], ["Am", "4i", 0.3356, 0, 0.4165], ["S", "2a", 0, 0, 0], ["S", "2d", 0, 0.5, 0.5], ["S", "4i", 0.1639, 0, 0.3597], ["S", "4i", 0.1674, 0, 0.8065]]}}, "notes_on_the_results": {"notes": ["Through its 5 S, Ag shares edges with 1 Ag, 4 Ba and 4 Am, and corners with 5 Ag (Ag–S–Ag 101 to 180°), 1 Ba and 1 Am. Through its 7 S, Ba shares faces with 2 Ba, edges with 4 Ag, 3 Ba and 4 Am, and corners with 1 Ag, 2 Ba and 4 Am. Through its 6 S, Am shares edges with 4 Ag, 4 Ba and 4 Am, and corners with 1 Ag, 4 Ba and 1 Am (Am–S–Am 180°).", "The formation energy is relative to fcc Ag, bcc Ba, double hcp Am (antiferromagnetic in r²SCAN+rVV10, unlike the real metal) and orthorhombic S₈.", "The crystal lies 21 meV per atom above another structure of this formula, one built by analogy with a form of BaNdAgS₃, in space group Cmcm. That structure has a formation energy of −1.741 eV per atom and 24.6 Å³ per atom, and is listed with 12 atoms in its primitive cell. On its own mesh of k-points, that structure's gap is zero in r²SCAN+rVV10 (a full calculation may find another magnetic order, and a gap that differs by about 1 eV).", "The relaxed crystal is itself among the listed phases, one built by analogy with a form of BaTbAgS₃.", "The magnetic order is undecided, since the lowest states are too close to rank with confidence."]}, "run_times": {"relaxation_and_ground_state": ["r²SCAN+rVV10 single point (12 atoms, 36 k-points, spin-polarised): 95 s on 4 vCPUs (Intel Xeon).", "r²SCAN+rVV10 single point, 16 runs (spin-polarised): from 27 s (12 atoms, 120 k-points, light settings) to 4.4 min (48 atoms, 30 k-points, light settings) on 16 vCPUs, summing to 23 min.", "r²SCAN+rVV10 relaxation (12 atoms, 144 k-points, spin-polarised, 9 steps): 6.3 min on 16 vCPUs (Intel Xeon).", "r²SCAN+rVV10 single point with band energies, 2 runs (12 atoms, 288 k-points, spin-polarised): 1.9 min (bands at 6 k-points) and 2.6 min (bands at 225 k-points) on 16 vCPUs (Intel Xeon).", "r²SCAN+rVV10 single point with density of states (12 atoms, 80 k-points, 640-point k-mesh for the density of states, spin-polarised): 95 s on 16 vCPUs (Intel Xeon).", "r²SCAN+rVV10+SOC single point with density of states (12 atoms, 80 k-points, 640-point k-mesh for the density of states): 8.2 min on 16 vCPUs (Intel Xeon).", "Together these used 12 vCPU-hours."]}}